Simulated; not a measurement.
{"formula": "Y6Sb2PTe3", "space_group": "C2/m", "property": "plasma frequency and Fermi velocity", "method": {"name": "r²SCAN+rVV10", "program": "The DFT code and BoltzTraP2 26.3.1", "known_error": "In our tests on 28 metals, its plasma frequencies missed the measured ones by 13% in the median and were mostly too high, most of all in the magnets Fe and FeSn, at 1.7 and 2.6 times the measured."}, "notes": ["BoltzTraP2 interpolated the bands from 10432 irreducible k-points. The sums over the Fermi surface are at 300 K, without spin–orbit coupling. The plasma frequency is Drude's, unscreened. All electrons are taken to have one mean free path λ, which isn't calculated. Correlations that make electrons heavier are left out."], "values": {"plasma_frequency_eV": 2.6, "rms_fermi_velocity_1e5_m_per_s": 4.81, "resistivity_times_mean_free_path_1e-16_ohm_m2": 37.1, "lowest_plasma_frequency_eV": 2.23, "highest_plasma_frequency_eV": 3.16, "resistivity_times_mean_free_path_along_best_axis_1e-16_ohm_m2": 24.9, "resistivity_times_mean_free_path_along_worst_axis_1e-16_ohm_m2": 52.9}, "structure": {"cell": {"a": 18.859, "b": 4.263, "c": 8.669, "beta": 103.81}, "sites": [["Y", "4i", 0.1501, 0, 0.0795], ["Y", "4i", 0.1668, 0, 0.5763], ["Y", "4i", 0.4995, 0, 0.784], ["Sb", "4i", 0.3335, 0, 0.6681], ["P", "2a", 0, 0, 0], ["Te", "2c", 0, 0, 0.5], ["Te", "4i", 0.3294, 0, 0.1641]], "relaxed_in": "r²SCAN+rVV10", "starting_structure": "a calculated one from the Alexandria database"}, "ground_state": {"method": "r²SCAN+rVV10", "program": "dft", "energy_above_hull_meV_per_atom": 14, "magnetic_order": "none"}, "notes_on_the_results": {"notes": ["The plasma frequency is 3.16 eV along b, 2.33 at 16° from the normal to the bc plane and 2.23 at 16° from c, with a root mean square of 2.60. On their own k-mesh, these sums have 0.32 states per eV and atom at the Fermi level.", "The resistivity times λ is 24.9 × 10⁻¹⁶ Ω m² along b, 46.0 at 12° from the normal to the bc plane and 52.9 at 12° from c, with a harmonic mean of 37.1."]}, "run_times": {"this_property": ["r²SCAN+rVV10 single point with band energies, 19 runs (12 atoms, 135 k-points): from 15 s (bands at 69 k-points) to 79 s (bands at 1,490 k-points) on 16 vCPUs (AMD EPYC), summing to 15 min.", "BoltzTraP2, band interpolation and Boltzmann transport, 4 runs (12 atoms, 5 bands): from 2 s (69 irreducible k-points) to 8 s (1,352 irreducible k-points) on 4 vCPUs (AMD EPYC), summing to 17 s.", "BoltzTraP2, band interpolation and Boltzmann transport, 2 runs (12 atoms, 5 bands): 29 s (3,692 irreducible k-points) and 5.8 min (10,432 irreducible k-points) on 32 vCPUs.", "Together these used 7.3 vCPU-hours."]}}